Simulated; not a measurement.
{"formula": "Ca3Zn4Ge4", "space_group": "Immm", "property": "relaxed structure and formation energy", "method": {"name": "r²SCAN", "program": "dft", "known_error": "On alloys and other crystals with few anions or none in our tests, it missed measured formation enthalpies by 0.05 eV per atom and volumes by 1.5% on average. Its competing phases and elements may have used one too. Put on one zero, their energies agreed within 0.13 meV per atom in nine of ten, but about one magnetic run in fifty ended in another state."}, "notes": ["A learned potential took the relaxation's first steps, and DFT finished it. No distortion of lower symmetry was looked for, except any that an order of spins or orbitals brings, so the crystal may be unstable against one.", "The hull is built from a list of measured and predicted phases of these elements, in the same method. Most of those were relaxed by a learned potential and then loosely by DFT, which in a few left the potential's cell as it was.", "The states at the Fermi level are averaged over about 0.1 eV.", "A label such as Ca1 counts that element's sites, in the structure's order.", "The formation energy is relative to fcc Ca, hcp Zn and diamond Ge.", "Our list of phases has no other structure of this formula, so none was compared."], "values": {"formation_energy_eV_per_atom": -0.497, "energy_above_hull_meV_per_atom": 21, "cohesive_energy_eV_per_atom": 3.01, "band_gap_eV": 0.0, "states_at_fermi_level_per_eV_per_atom": 0.15, "unenhanced_sommerfeld_coefficient_mJ_per_K2_per_mol_of_atoms": 0.36, "density_g_per_cm3": 5.21, "volume_Å3_per_atom": 19.48, "magnetic_order": "none", "dimensions_of_bonding": 3, "is_polar": false, "nearest_neighbours_Å": {"Zn–Ge": 2.52, "Ca–Ge": 3.06, "Ca–Zn": 3.1}, "neighbours": {"Ca1": "6 Ge (4 at 3.06 and 2 at 3.15 Å), 8 Zn at 3.50 Å and 4 Ca at 3.81 Å", "Ca2": "6 Zn (4 at 3.10 and 2 at 3.27 Å), 8 Ge (4 at 3.11, 2 at 3.15 and 2 at 3.64 Å) and 3 Ca (1 at 3.55 and 2 at 3.81 Å)", "Zn": "4 Ge (1 at 2.52, 1 at 2.64 and 2 at 2.68 Å), 1 Zn at 2.58 Å and 5 Ca (2 at 3.10, 1 at 3.27 and 2 at 3.50 Å) [2 more Zn at 3.36 Å]", "Ge1": "2 Zn at 2.52 Å, 1 Ge at 2.52 Å and 6 Ca (2 at 3.06 and 4 at 3.11 Å)", "Ge2": "6 Zn (2 at 2.64 and 4 at 2.68 Å) and 5 Ca (3 at 3.15 and 2 at 3.64 Å)"}, "lowest_mixture_of_other_formulas": [{"formula": "CaZnGe", "space_group": "P6_3/mmc", "share_of_atoms": 0.682, "formation_energy_eV_per_atom": -0.624, "structure_is_from": "the Materials Project"}, {"formula": "Ca2Zn6Ge3", "space_group": "P-62m", "share_of_atoms": 0.25, "formation_energy_eV_per_atom": -0.373, "structure_is_from": "OQMD"}, {"formula": "Ge", "share_of_atoms": 0.068}], "energy_above_that_mixture_meV_per_atom": 21}, "structure": {"cell": {"a": 4.444, "b": 6.74, "c": 14.31}, "sites": [["Ca", "2a", 0, 0, 0], ["Ca", "4j", 0.5, 0, 0.3761], ["Zn", "8l", 0, 0.3083, 0.3336], ["Ge", "4h", 0, 0.1869, 0.5], ["Ge", "4i", 0, 0, 0.2202]], "relaxed_in": "r²SCAN", "before_relaxation": {"source": "a calculated one from the Alexandria database", "space_group": "Immm", "cell": {"a": 4.505, "b": 6.784, "c": 14.451}, "sites": [["Ca", "2a", 0, 0, 0], ["Ca", "4j", 0.5, 0, 0.3761], ["Zn", "8l", 0, 0.3077, 0.3331], ["Ge", "4h", 0, 0.1877, 0.5], ["Ge", "4i", 0, 0, 0.2189]]}}, "notes_on_the_results": {"notes": ["The relaxed crystal is itself among the listed phases, one from Alexandria.", "No lower state came from starting with parallel spins.", "It has no gap, as the valence and conduction bands overlap, by at least 0.60 eV."]}, "run_times": {"relaxation_and_ground_state": ["The learned potential PET-MAD, first guess at the structure, which DFT may not use (11 atoms): 13 s on 4 vCPUs (AMD EPYC).", "r²SCAN single point, 5 runs (11 atoms): from 11 s (160 k-points, light settings) to 24 s (432 k-points) on 4 vCPUs (AMD EPYC), summing to 90 s.", "r²SCAN relaxation (11 atoms, 96 k-points, 5 steps): 20 s on 4 vCPUs (AMD EPYC).", "r²SCAN relaxation (11 atoms, 200 k-points, 5 steps): 10 s on 16 vCPUs (AMD EPYC).", "r²SCAN single point with band energies, 2 runs (11 atoms, 240 k-points): 18 s (bands at 171 k-points) and 22 s (bands at 590 k-points) on 16 vCPUs (AMD EPYC).", "r²SCAN single point with band energies, 2 runs (11 atoms, 240 k-points): 19 s (bands at 22 k-points) and 26 s (bands at 37 k-points) on 4 vCPUs (AMD EPYC).", "Together these used 25 vCPU-minutes."]}}